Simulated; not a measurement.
{"capacitor": "A film of polar (Pca2₁) Hf₀.₅Zr₀.₅O₂ (111), 6 cation planes thick, at the polar bulk's lattice, between Ir(111) electrodes, with 1/2 F added for each outermost cation at the top face", "model": "It's a periodic stack at 0 K, which starts as one domain with abrupt, coherent interfaces, though the search may move their outermost anions. One slab of the electrode joins the film's top to the next image's bottom, which shorts the capacitor. The cell's area is 45.3 Å², each plane has 4 of the film's cations, and the electrodes are strained onto it. The alloy is one ordered arrangement, with the same composition in every layer, so its gap can differ from a random alloy's. Unless a change is named, the film starts stoichiometric, with each face ending in a whole plane of O, one for each outermost cation. Its polar axis is at about 55° to its normal. Polarisation is counted from the cubic fluorite's, with every O kept between its two planes of cations.", "method": "Plane-wave PAW DFT in VASP 6.6.1 at 520 eV, with 4 irreducible k-points, Gaussian smearing of 0.15 eV and no spin. For each face the learned potential PET-MAD proposed structures, from a basin-hopping search of the registry and the outermost atoms' places, at one orientation of the electrode. Where it found several low ones, they were ranked by three DFT steps each, in a film of 4 cation planes whose middle was held as in the bulk. The whole stack's atoms and its third cell vector were then relaxed in r²SCAN+rVV10, with PET-MAD proposing the steps. Every other method is a single point on that structure. A barrier is the distance from the Fermi level to the film's band edge, extrapolated to its outermost cations along the straight line of the electrostatic potential at its middle's atoms, whose slope is the field. In a polar (001) fluorite that line is fitted with a tail from each face, which falls to 31% a plane, so its field is the one that the middle would have without the faces' distortions. r²SCAN+rVV10's edges are those of a crystal that repeats the film's middle, on a Γ-centred mesh and without spin–orbit coupling. Each other method's edges are those, moved by its difference from r²SCAN+rVV10 in the bulk. r²SCAN+rVV10, PBEsol, LDA and RPBE, whose gaps are too small, are each self-consistent in the whole stack, as is TASK, whose gap is wider. The values with HSE06's edges keep r²SCAN+rVV10's potential and Fermi level in the stack. The polarisation is the Berry phase of the crystal that repeats the middle, and the displacement field adds the electrons' response to the film's field, by PBEsol's optical permittivity. A layer's offset is null where it lacks a fifth or more of the bulk's anions. A contact is a pair within 1.2 times the sum of its covalent radii, and isn't a bond where anions lie between two metals.", "known_errors": "These ideal interfaces miss our marks against measured ones, which are rough, oxidised and full of defects. Our 52 barriers with HSE06's edges are a mean of 0.6 eV (28%) off, counting three that we couldn't calculate as wholly wrong, and their changes between electrodes 0.47 eV (94%), with 71% of signs right. In GaN the Fermi level always came out too near the valence band, by up to 1.2 eV. In our own tests, HSE06 in the whole stack differed from its edges alone by a mean of 0.15 eV, and by up to 0.7 (25%). An electrode twice as thick moved two stacks' barriers by up to 0.07 eV (3%), and Quantum ESPRESSO matched VASP's PBEsol barriers to a mean of 0.01 eV (under 1%). The barriers' changes on switching also miss our mark. Eight are a mean of 0.7 eV (130%) from measured ones, which is worse than guessing no change. SrRuO₃'s screening length on BaTiO₃ is 2.1 and 3.4 times two measured ones. An electrode twice as thick moved two stacks' changes by 0.05 eV (14 and 10%). The four built-in voltages that we checked against measurements were a mean of 1.3 V (about 190%) off, and two had the wrong sign. These energies have no measured values to be checked against. Faces of nearly the same energy can have very different barriers, and the search can miss a lower one. Between HfO₂, Hf₀.₅Zr₀.₅O₂ and ZrO₂ on one electrode, beyond the usual shift between those films, 30% of the barriers differed by over 0.25 eV (14% of their mean), and the worst by 2.5 eV, which can reverse the change on switching. So such a difference may come from the face that was found, and not from the film or electrode.", "the_film's_bulk": {"lattice": "stress-free", "atoms_in_its_cell": 12, "that_cell's_r²SCAN+rVV10_edges_A": [5.245, 5.035, 5.057], "angles_deg": [90.0, 90.0, 90.0], "gaps_eV": {"r²SCAN+rVV10": 4.59, "PBEsol": 4.03, "LDA": 3.97, "RPBE": 4.14, "TASK": 5.33, "HSE06": 5.75}, "the_polar_phase's_r²SCAN+rVV10_polarisation_across_the_film_uC_per_cm2": 31.9, "its_PBEsol_optical_permittivity": 5.31}, "the_electrodes": {"crystal": "fcc Ir", "face": "Ir(111)", "r²SCAN+rVV10_bulk_a_b_c_A": [3.847, 3.847, 3.847], "principal_strains_to_fit_the_film_percent": [1.8, -0.8], "atomic_planes": 5, "atoms_in_its_first_plane": {"Ir": 7}}, "on_switching": {"about": "Each polarity has its own lowest interfaces, so these include any change in their bonding or registry, which a real electrode may not follow. The effective screening length is ε₀ times the barrier's change over the displacement field's, and is negative where that bonding outweighs the imperfect screening.", "the_bottom_electrode": {"electron_barrier_with_the_polarisation_pointing_away_less_towards_it_eV": {"the_methods_agree_in_sign": "yes"}}, "the_top_electrode": {"electron_barrier_with_the_polarisation_pointing_away_less_towards_it_eV": {"the_methods_agree_in_sign": "yes"}}, "built-in_voltage_as_the_top's_electron_barrier_less_the_bottom's_interpolated_to_no_displacement_field_V": {"the_methods_agree_in_sign": "yes"}, "mean_of_the_two_electron_barriers_upwards_less_downwards_eV": {"r²SCAN+rVV10": 0.01, "PBEsol": -0.01, "LDA": 0.0, "RPBE": 0.0, "TASK": 0.03, "the_methods_agree_in_sign": "too close to tell"}, "energy_polarised_upwards_less_downwards_J_per_m2": {"r²SCAN+rVV10": -0.52, "PBEsol": -0.43, "LDA": -0.51, "RPBE": -0.17, "the_methods_agree_in_sign": "yes", "PBEsol_on_a_finer_k-mesh": -0.44}, "r²SCAN+rVV10_voltage_on_the_top_electrode_that_would_make_both_equally_stable_to_first_order_V": 0.75}, "what_the_change_does": {"about": "These are against the same capacitor with no change. The changed face was searched afresh, so they include any change in its reconstruction or registry, which can outweigh a small change's own effect. The F comes from F₂ at 0 K, with no zero-point energy or correction of the molecule's binding.", "without_the_change": "It stays polar, with 106% of the bulk's polarisation across its middle.", "polarised_upwards": {"outcome": "It stays polar, with 118% of the bulk's polarisation across its middle.", "shift_of_the_top's_electron_barrier_eV": {"the_methods_agree_in_sign": "yes"}, "energy_of_the_change_eV_for_each_atom_added": {"r²SCAN+rVV10": -3.47, "PBEsol": -3.01, "LDA": -3.4, "RPBE": -2.61, "the_methods_agree_in_sign": "yes", "PBEsol_on_a_finer_k-mesh": -3.01}}, "polarised_downwards": {"outcome": "It stays polar, with 95% of the bulk's polarisation across its middle.", "shift_of_the_top's_electron_barrier_eV": {"r²SCAN+rVV10": 0.21, "PBEsol": 0.2, "LDA": 0.2, "RPBE": 0.2, "TASK": 0.23, "the_methods_agree_in_sign": "yes"}, "energy_of_the_change_eV_for_each_atom_added": {"r²SCAN+rVV10": -2.74, "PBEsol": -2.4, "LDA": -2.68, "RPBE": -2.37, "the_methods_agree_in_sign": "yes", "PBEsol_on_a_finer_k-mesh": -2.38}}}, "polarised_upwards": {"outcome": "It stays polar, with 118% of the bulk's polarisation across its middle.", "between_the_outermost_cation_planes_A": 14.72, "barriers_at_the_bottom_and_top_eV": {"HSE06's edges on r²SCAN+rVV10's line-up": {"for_electrons": [2.63, 2.9], "for_holes": [3.17, 2.9]}, "r²SCAN+rVV10": {"for_electrons": [2.21, 2.48], "for_holes": [2.44, 2.17]}, "PBEsol": {"for_electrons": [1.9, 2.14], "for_holes": [2.18, 1.93]}, "LDA": {"for_electrons": [1.84, 2.08], "for_holes": [2.18, 1.95]}, "RPBE": {"for_electrons": [1.97, 2.23], "for_holes": [2.22, 1.96]}, "TASK": {"for_electrons": [2.65, 2.96], "for_holes": [2.72, 2.42]}, "PBEsol_on_a_finer_k-mesh": {"for_electrons": [1.9, 2.15], "for_holes": [2.17, 1.93]}}, "r²SCAN+rVV10_in_the_middle": {"upward_polarisation_of_its_structure_at_no_field_uC_per_cm2": 37.7, "upward_displacement_field_uC_per_cm2": 38.5, "strain_across_the_film_percent": -0.4}, "r²SCAN+rVV10_cation_planes_from_the_bottom": {"height_A": [0.0, 2.95, 5.9, 8.84, 11.76, 14.72], "cations'_offset_above_their_layer's_anions_A": [0.15, 0.2, 0.19, 0.2, 0.2, 0.1], "that_offset_in_the_bulk_A": [0.17, 0.17, 0.17, 0.17, 0.17, 0.17], "states_at_the_Fermi_level_per_eV_and_cation": [0.045, 0.0028, 0.00015, 0.00011, 0.0024, 0.039], "cations'_mean_Bader_charge_e": [2.61, 2.67, 2.67, 2.67, 2.67, 2.6]}, "r²SCAN+rVV10_interfaces": {"bottom": {"outermost_cations_to_the_electrode's_first_plane_A": 2.96, "that_plane's_buckling_A": 0.14, "outermost_non-metals'_heights_beyond_those_cations_A": {"O": [0.47, 0.79, 0.88, 1.03]}, "contacts_from_the_film_to_the_electrode": [{"pair": "O–Ir", "per_nm2": 8.8, "shortest_and_mean_A": [1.98, 2.14]}, {"pair": "Hf–Ir", "per_nm2": 15.5, "shortest_and_mean_A": [3.0, 3.45]}, {"pair": "Zr–Ir", "per_nm2": 13.3, "shortest_and_mean_A": [3.06, 3.41]}], "Bader_charge_of_the_electrode's_nearer_half_e_per_nm2": 0.79, "outermost_non-metals'_mean_Bader_charges_e": {"O": -1.21}, "search": "PET-MAD relaxed 192 structures, and DFT tried 2. In J/m² over the chosen one they had 0.00, 0.03 in r²SCAN+rVV10, roughly, and 0.00, 0.07 on PET-MAD."}, "top": {"outermost_cations_to_the_electrode's_first_plane_A": 2.99, "that_plane's_buckling_A": 0.13, "outermost_non-metals'_heights_beyond_those_cations_A": {"F": [-0.88, 0.85], "O": [0.71, 0.78, 0.91, 1.05]}, "contacts_from_the_film_to_the_electrode": [{"pair": "O–Ir", "per_nm2": 8.8, "shortest_and_mean_A": [2.01, 2.15]}, {"pair": "F–Ir", "per_nm2": 2.2, "shortest_and_mean_A": [2.24, 2.24]}, {"pair": "Zr–Ir", "per_nm2": 15.5, "shortest_and_mean_A": [2.93, 3.44]}, {"pair": "Hf–Ir", "per_nm2": 11.0, "shortest_and_mean_A": [3.15, 3.45]}], "the_film_is_reconstructed_here": "Its atoms under the outermost cations lie up to 0.9 Å from the bulk's sites.", "Bader_charge_of_the_electrode's_nearer_half_e_per_nm2": 0.89, "outermost_non-metals'_mean_Bader_charges_e": {"F": -0.78, "O": -1.21}, "search": "PET-MAD relaxed 192 structures, and DFT tried 4. In J/m² over the chosen one they had 0.05, 0.00, 0.07, 0.18 in r²SCAN+rVV10, roughly, and -0.00, 0.00, 0.05, 0.15 on PET-MAD."}}, "r²SCAN+rVV10_structure": {"formula": "O48Hf12Zr12F2Ir35", "cell_A": [[-3.486, 6.227, 0.0], [-7.27, 0.0, 0.0], [-0.919, -3.166, 29.47]], "only_these_atoms_are_printed": "those from 0.7 Å inside the outermost cations' planes to 3.7 Å outside", "atoms_x_y_z_A": "Ir -6.49 0.15 -3.03; Ir -5.89 2.78 -3.01; Ir -7.96 4.56 -3.00; Ir -3.91 1.01 -2.98; Ir -1.25 1.86 -2.92; Ir -3.33 3.69 -2.90; Ir -5.38 5.44 -2.89; O -7.95 4.46 -1.03; O -1.12 1.61 -0.88; O -3.37 4.10 -0.79; O -5.54 5.30 -0.52; O -5.69 1.11 -0.47; Hf -3.59 6.14 -0.17; Zr -5.24 3.12 -0.03; Zr -7.44 6.17 -0.01; Hf -9.01 3.19 0.21; O -3.49 1.96 0.54; O -4.96 5.39 14.26; Hf -6.54 4.06 14.46; Hf -4.70 1.33 14.77; Zr -0.91 1.18 14.79; Zr -3.23 4.29 14.86; O -6.36 0.17 15.43; O -2.82 1.87 15.50; F -7.38 5.59 15.57; O -5.02 3.30 15.63; O -7.67 2.88 15.77; Ir -5.83 0.71 17.64; Ir -3.11 1.68 17.64; Ir -5.18 3.45 17.71; Ir -2.61 4.33 17.72; Ir -4.62 6.10 17.74; Ir -7.81 2.58 17.75; Ir -7.24 5.24 17.77"}}, "polarised_downwards": {"outcome": "It stays polar, with 95% of the bulk's polarisation across its middle.", "between_the_outermost_cation_planes_A": 14.73, "barriers_at_the_bottom_and_top_eV": {"HSE06's edges on r²SCAN+rVV10's line-up": {"for_electrons": [2.75, 2.77], "for_holes": [2.99, 2.96]}, "r²SCAN+rVV10": {"for_electrons": [2.33, 2.35], "for_holes": [2.25, 2.22]}, "PBEsol": {"for_electrons": [2.01, 2.04], "for_holes": [2.0, 1.97]}, "LDA": {"for_electrons": [1.95, 1.98], "for_holes": [2.01, 1.98]}, "RPBE": {"for_electrons": [2.08, 2.11], "for_holes": [2.04, 2.02]}, "TASK": {"for_electrons": [2.76, 2.8], "for_holes": [2.55, 2.51]}, "PBEsol_on_a_finer_k-mesh": {"for_electrons": [2.01, 2.04], "for_holes": [2.0, 1.97]}}, "upward_field_in_the_film_MV_per_cm": {"r²SCAN+rVV10": 0.2, "PBEsol": 0.2, "LDA": 0.2, "RPBE": 0.1, "TASK": 0.3}, "r²SCAN+rVV10_in_the_middle": {"upward_polarisation_of_its_structure_at_no_field_uC_per_cm2": -30.5, "upward_displacement_field_uC_per_cm2": -30.4, "strain_across_the_film_percent": 0.0}, "r²SCAN+rVV10_cation_planes_from_the_bottom": {"height_A": [0.0, 2.93, 5.88, 8.83, 11.78, 14.73], "cations'_offset_above_their_layer's_anions_A": [-0.22, -0.16, -0.17, -0.16, -0.16, -0.38], "that_offset_in_the_bulk_A": [-0.17, -0.17, -0.17, -0.17, -0.17, -0.17], "states_at_the_Fermi_level_per_eV_and_cation": [0.072, 0.0041, 0.00019, 8.1e-05, 0.0013, 0.027], "nearest_phase_of_each_layer": ["polar downwards, but distorted", "polar downwards", "polar downwards", "polar downwards", "polar downwards", null], "cations'_mean_Bader_charge_e": [2.55, 2.67, 2.67, 2.67, 2.67, 2.66]}, "r²SCAN+rVV10_interfaces": {"bottom": {"outermost_cations_to_the_electrode's_first_plane_A": 2.78, "that_plane's_buckling_A": 0.16, "outermost_non-metals'_heights_beyond_those_cations_A": {"O": [-0.29, 0.63, 0.74, 0.79]}, "contacts_from_the_film_to_the_electrode": [{"pair": "O–Ir", "per_nm2": 6.6, "shortest_and_mean_A": [2.03, 2.09]}, {"pair": "Zr–Ir", "per_nm2": 15.5, "shortest_and_mean_A": [2.89, 3.32]}, {"pair": "Hf–Ir", "per_nm2": 13.3, "shortest_and_mean_A": [2.96, 3.29]}], "Bader_charge_of_the_electrode's_nearer_half_e_per_nm2": -1.32, "outermost_non-metals'_mean_Bader_charges_e": {"O": -1.24}, "search": "PET-MAD relaxed 192 structures, and DFT tried 3. In J/m² over the chosen one they had 0.00, 0.08, 0.00 in r²SCAN+rVV10, roughly, and 0.00, 0.04, 0.06 on PET-MAD."}, "top": {"outermost_cations_to_the_electrode's_first_plane_A": 3.53, "that_plane's_buckling_A": 0.21, "outermost_non-metals'_heights_beyond_those_cations_A": {"F": [0.4, 1.24], "O": [0.68, 1.08, 1.71, 1.97]}, "contacts_from_the_film_to_the_electrode": [{"pair": "O–Ir", "per_nm2": 8.8, "shortest_and_mean_A": [1.89, 2.08]}, {"pair": "F–Ir", "per_nm2": 2.2, "shortest_and_mean_A": [2.34, 2.34]}, {"pair": "Hf–Ir", "per_nm2": 4.4, "shortest_and_mean_A": [3.53, 3.59]}, {"pair": "Zr–Ir", "per_nm2": 4.4, "shortest_and_mean_A": [3.67, 3.72]}], "Bader_charge_of_the_electrode's_nearer_half_e_per_nm2": 2.89, "outermost_non-metals'_mean_Bader_charges_e": {"F": -0.78, "O": -1.13}, "search": "PET-MAD relaxed 192 structures, and DFT tried 4. In J/m² over the chosen one they had 0.00, 0.02, 0.04, 0.07 in r²SCAN+rVV10, roughly, and 0.00, 0.02, 0.05, 0.06 on PET-MAD."}}, "r²SCAN+rVV10_structure": {"formula": "O48Hf12Zr12F2Ir35", "cell_A": [[-3.486, 6.227, 0.0], [-7.27, 0.0, 0.0], [-3.138, -1.06, 29.853]], "only_these_atoms_are_printed": "those from 0.7 Å inside the outermost cations' planes to 3.7 Å outside", "atoms_x_y_z_A": "Ir -8.14 2.09 -2.85; Ir -6.08 0.33 -2.83; Ir -5.51 2.97 -2.80; Ir -2.89 3.87 -2.79; Ir -7.59 4.77 -2.78; Ir -3.46 1.24 -2.74; Ir -4.89 5.70 -2.68; O -5.71 2.87 -0.79; O -7.79 4.55 -0.74; O -4.29 6.11 -0.63; Zr -9.71 4.96 -0.09; Zr -7.54 1.97 -0.03; Hf -5.88 4.87 -0.03; Hf -4.03 1.97 0.14; O -2.14 2.71 0.29; O -5.75 0.75 0.56; O -7.31 4.30 14.12; Hf -1.78 3.12 14.61; Zr -3.49 0.08 14.69; Zr -5.63 3.05 14.70; O -5.26 1.00 14.75; Hf -7.11 0.12 14.92; F -4.99 5.06 15.13; O -7.45 2.09 15.41; O -9.67 4.73 15.82; F -2.83 1.89 15.98; O -7.06 5.53 16.44; O -5.19 2.77 16.70; Ir -9.62 4.86 18.11; Ir -5.57 1.35 18.22; Ir -0.88 0.39 18.29; Ir -4.94 3.97 18.29; Ir -2.87 2.19 18.29; Ir -7.61 3.04 18.31; Ir -7.00 5.73 18.32"}}, "run_times": ["r²SCAN+rVV10 relaxation of the film's bulk crystal in VASP (12 atoms): 830 s on 32 vCPUs (AMD EPYC).", "r²SCAN+rVV10, PBEsol, LDA, RPBE, TASK band edges of the film's bulk crystal in VASP (12 atoms): 117 s on 32 vCPUs (AMD EPYC).", "HSE06 band edges of the film's bulk crystal in VASP (12 atoms): 3,415 s on 32 vCPUs (AMD EPYC).", "r²SCAN+rVV10 Berry phases and PBEsol optical permittivity of the film's bulk crystal in VASP (12 atoms): 938 s on 32 vCPUs (AMD EPYC).", "r²SCAN+rVV10 relaxation of an electrode's bulk crystal in VASP (4 atoms): 359 s on 16 vCPUs (AMD EPYC).", "r²SCAN+rVV10 relaxation and single points of a molecule in VASP (2 atoms): 257 s on 16 vCPUs (AMD EPYC).", "search for an interface's structure with the learned potential PET-MAD, 4 runs (71 to 73 atoms): 267 to 520 s each on 32 vCPUs (AMD EPYC, Intel Xeon).", "first relaxation of a capacitor with the learned potential PET-MAD, 15 runs (83 to 109 atoms): 11 to 19 s each on 8 vCPUs (AMD EPYC, Intel Xeon).", "r²SCAN+rVV10 relaxation of a capacitor in VASP, with steps from PET-MAD, 15 runs (83 to 109 atoms): 966 to 3,370 s each on 32 vCPUs (AMD EPYC, Intel Xeon).", "r²SCAN+rVV10 single point of a capacitor in VASP, with Bader charges by critic2, 3 runs (107 to 109 atoms): 960 to 1,007 s each on 32 vCPUs (AMD EPYC).", "PBEsol, LDA, RPBE single points of a capacitor in VASP, 3 runs (107 to 109 atoms): 667 to 1,113 s each on 32 vCPUs (AMD EPYC, Intel Xeon).", "PBEsol single point of a capacitor in VASP, 3 runs (107 to 109 atoms): 824 to 868 s each on 32 vCPUs (AMD EPYC, Intel Xeon).", "r²SCAN+rVV10 single point of a capacitor with spin in VASP, 3 runs (107 to 109 atoms): 1,402 to 2,790 s each on 32 vCPUs (AMD EPYC, Intel Xeon).", "TASK single point of a capacitor in VASP, 3 runs (107 to 109 atoms): 776 to 1,028 s each on 32 vCPUs (AMD EPYC).", "r²SCAN+rVV10 band edges and Berry phase of a crystal that repeats the film's middle in VASP, 3 runs (12 atoms): 64 to 78 s each on 32 vCPUs (Intel Xeon)."]}